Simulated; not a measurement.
{"material": "amorphous Si₄₉Ga₂₁Te₃₀", "family": "selector and phase-change alloys", "design": {"base": "Si", "second": "Te", "second_percent": 30, "third": "Ga", "third_percent": 21, "fourth": null, "fourth_percent": 0}, "nominal_atomic_percent": {"Ga": 21.0, "Si": 49.0, "Te": 30.0}, "method": "One cell of this glass, which learned potentials quenched from the melt and DFT then relaxed. One cell's values scatter about the glass's. The melts were cooled under a load, which was chosen to bring six trial glasses near their measured densities. So fast a quench leaves more disorder than a real glass has, and the composition may really crystallise or unmix. VASP then calculated the cells in r²SCAN+rVV10 at one k-point, without spin. A cell counts as relaxed if no force is over 0.15 eV/Å. A learned potential proposes how the ions follow a strain or a field, and directions in which it slides are pinned. That can leave one cell's modulus a fifth too high. The moduli are Voigt's averages, an upper bound. Neighbours are counted within 0.4 Å of the sum of their covalent radii but not across four-membered rings, and their means are over the atoms. The mean bond length averages each kind of bond's median. The formation energy is from the elements' crystals and molecules, whose runs had their own cutoff and k-meshes, with no correction. The electrons' responses are plain r²SCAN's. The spectrum is of independent electrons on a finer mesh, with the empty bands raised by HSE06's shift. Tauc's line is fitted where α is 100,000 to 400,000 per cm. The index is at 1550 nm, from that spectrum alone. The index leaves out the defects' absorption, below the Tauc gap or under 0.25 eV in r²SCAN. A nearly gapless cell's index can be a fifth from the others'.", "check_against_measurements": {"summary": "Against measurements on chalcogenide films and glasses, this method's mean error, and its root-mean-square error in a change, were: density 3% low and 4% (32 cases, and 1 with no value); Young's modulus 14% low and 20% (32 cases); index 7% high and 11% (18 cases); dielectric constant κ 4% high and 24% (8 cases, and 2 with no value); Tauc gap 22% low and 29% (27 cases). Over amorphous materials of all sorts, they were 1% high and 2% for 50 bond lengths, and 1% high and 13% for 53 coordination numbers. Between like materials the Tauc gap did no better than predicting no change. There were too few cases to judge dielectric constant κ. No formation energy or thermal conductivity was compared.", "properties": {"density": {"bar": "met", "least_change_taken_as_resolved": "10%"}, "Young's modulus": {"bar": "missed, with an error in a change of 20%, against a bar of 13% and 44% for predicting no change", "least_change_taken_as_resolved": "22%"}, "refractive index": {"bar": "missed, with an error in a change of 11%, against a bar of 3.5% and 22% for predicting no change", "least_change_taken_as_resolved": "13%"}, "mean bond length": {"bar": "missed, with an error in a change of 2.7% among films, against a bar of 2% and 22% for predicting no change", "least_change_taken_as_resolved": "4%"}, "mean coordination number": {"bar": "missed, with an error in a change of 13% (15% among films), against a bar of 10% and 69% for predicting no change", "least_change_taken_as_resolved": "17%"}}, "failed": {"Tauc gap, between like materials": "an error in a change of 29%, against a bar of 9% and 24% for predicting no change"}}, "atoms_in_the_cell": {"Ga": 22, "Si": 51, "Te": 31}, "density_g_per_cm3": 4.23, "youngs_modulus_gpa": 62.607, "mean_coordination": 3.615, "mean_bond_length_angstrom": 2.506, "formation_energy_ev_per_atom": 0.01, "static_dielectric_constant": 16.373, "refractive_index": 3.697, "tauc_gap_ev": 1.081, "bulk_modulus_gpa": 41.599, "shear_modulus_gpa": 25.059, "electronic_dielectric_constant": 12.088, "hse06_gap_between_levels_at_gamma_ev": 1.127, "failures": [], "structure_from_the_learned_potential": {"cubic_cell_side_angstrom": 13.891, "positions_angstrom": {"Ga": [[6.024, 9.875, 7.913], [0.184, 7.25, 4.331], [3.935, 13.134, 0.907], [11.5, 3.195, 2.036], [10.865, 2.436, 5.696], [0.751, 12.467, 6.739], [7.454, 8.859, 11.43], [7.625, 4.789, 2.67], [10.767, 2.744, 11.835], [11.696, 9.99, 11.304], [13.037, 10.625, 6.769], [12.22, 5.952, 7.066], [5.721, 6.061, 10.248], [4.035, 6.657, 4.415], [2.916, 11.789, 4.227], [10.635, 6.547, 13.775], [11.152, 12.621, 3.462], [4.986, 11.915, 12.892], [3.104, 5.05, 13.729], [11.803, 8.375, 0.98], [1.165, 8.832, 11.672], [2.059, 1.772, 12.333]], "Si": [[5.229, 1.376, 10.477], [7.517, 3.538, 4.705], [10.028, 13.077, 7.403], [8.446, 3.176, 11.219], [10.745, 10.843, 7.482], [1.937, 3.329, 3.732], [3.038, 9.981, 2.652], [8.739, 4.846, 6.18], [5.038, 3.478, 7.427], [6.319, 1.806, 8.442], [7.948, 8.516, 7.57], [10.002, 10.464, 9.657], [3.819, 5.064, 11.417], [5.32, 3.029, 5.159], [0.225, 4.404, 6.85], [1.656, 10.314, 0.805], [1.559, 12.625, 0.684], [8.501, 2.158, 9.12], [8.203, 12.056, 9.999], [9.801, 3.406, 7.655], [2.221, 1.461, 5.225], [2.95, 3.25, 8.442], [8.128, 11.171, 4.917], [9.393, 9.545, 6.067], [2.314, 7.907, 3.377], [9.839, 6.381, 10.112], [6.052, 13.848, 7.045], [1.952, 5.336, 8.14], [9.524, 0.084, 9.587], [7.916, 5.467, 11.146], [1.229, 2.242, 7.234], [10.661, 5.782, 5.229], [8.098, 13.32, 6.026], [1.588, 2.208, 1.726], [10.954, 4.114, 13.826], [5.512, 5.682, 7.908], [4.009, 4.388, 3.815], [4.562, 0.834, 5.304], [12.177, 8.44, 3.319], [10.233, 7.94, 4.495], [0.243, 4.776, 4.55], [1.162, 13.427, 4.452], [6.314, 7.467, 4.693], [7.237, 6.55, 6.649], [11.902, 4.047, 4.218], [8.948, 8.435, 9.601], [0.147, 8.666, 0.042], [0.524, 0.138, 2.248], [3.405, 2.839, 10.684], [11.104, 4.917, 8.839], [6.147, 12.126, 8.699]], "Te": [[8.725, 1.314, 4.281], [8.943, 11.526, 2.575], [5.399, 9.926, 1.715], [11.837, 0.01, 5.784], [11.626, 10.775, 13.761], [1.005, 13.338, 12.231], [8.18, 7.482, 2.895], [3.416, 9.641, 12.907], [3.845, 1.877, 0.533], [11.795, 7.22, 11.493], [3.076, 11.26, 6.803], [7.888, 6.873, 13.268], [5.163, 13.13, 3.375], [12.656, 3.609, 10.271], [8.845, 3.143, 1.084], [11.956, 0.514, 1.585], [13.036, 10.763, 3.879], [3.529, 7.091, 7.123], [0.603, 3.558, 13.664], [5.174, 5.223, 1.679], [0.044, 10.391, 9.996], [7.608, 11.351, 12.448], [0.257, 0.383, 8.601], [5.094, 8.666, 10.214], [13.842, 8.058, 6.903], [6.845, 1.59, 12.422], [4.261, 12.865, 10.309], [5.81, 9.962, 5.057], [1.534, 6.688, 1.243], [11.015, 0.131, 11.606], [1.626, 6.193, 10.601]]}}, "structure_relaxed_by_dft": {"cubic_cell_side_angstrom": 13.954, "positions_angstrom": {"Ga": [[5.582, 9.981, 8.002], [0.141, 7.276, 4.412], [3.978, 13.199, 0.9], [11.64, 3.293, 2.038], [10.976, 2.464, 5.733], [0.65, 12.474, 6.731], [7.401, 8.899, 11.456], [7.692, 4.701, 2.629], [10.819, 2.731, 11.914], [11.603, 10.023, 11.284], [13.174, 10.548, 7.359], [12.261, 5.971, 7.149], [5.714, 6.052, 10.299], [4.018, 6.697, 4.524], [3.029, 11.797, 4.321], [10.649, 6.572, 13.717], [11.391, 12.662, 3.456], [4.945, 12.127, 12.809], [3.113, 5.107, 13.843], [11.827, 8.252, 1.033], [1.09, 8.805, 11.72], [2.174, 1.755, 12.437]], "Si": [[5.305, 1.451, 10.512], [7.588, 3.566, 4.742], [10.071, 13.114, 7.419], [8.501, 3.186, 11.277], [10.76, 10.866, 7.528], [1.975, 3.373, 3.812], [2.908, 9.985, 2.732], [8.809, 4.902, 6.219], [5.084, 3.501, 7.453], [6.388, 1.838, 8.462], [7.682, 8.717, 7.475], [9.896, 10.507, 9.646], [3.833, 5.087, 11.508], [5.389, 3.036, 5.185], [0.205, 4.381, 6.962], [1.604, 10.424, 0.864], [1.599, 12.727, 0.77], [8.561, 2.192, 9.158], [8.2, 12.171, 9.995], [9.858, 3.421, 7.675], [2.285, 1.5, 5.303], [3.001, 3.289, 8.509], [8.276, 11.312, 4.793], [9.352, 9.644, 6.075], [2.265, 7.885, 3.425], [9.71, 6.45, 10.027], [6.111, 13.933, 7.065], [1.956, 5.352, 8.2], [9.581, 0.104, 9.604], [7.9, 5.462, 11.185], [1.274, 2.248, 7.317], [10.742, 5.837, 5.28], [8.158, 13.425, 6.001], [1.67, 2.23, 1.797], [11.046, 4.139, 13.866], [5.557, 5.707, 7.942], [4.054, 4.427, 3.876], [4.618, 0.849, 5.338], [12.213, 8.505, 3.37], [10.262, 7.994, 4.56], [0.265, 4.799, 4.657], [1.3, 13.484, 4.529], [6.379, 7.41, 4.615], [7.262, 6.606, 6.645], [11.985, 4.095, 4.251], [8.776, 8.518, 9.516], [13.935, 8.944, 0.02], [0.599, 0.166, 2.337], [3.45, 2.87, 10.749], [11.085, 4.958, 8.89], [6.16, 12.2, 8.716]], "Te": [[8.834, 1.348, 4.278], [9.158, 11.676, 2.496], [5.276, 9.706, 1.742], [11.942, 13.929, 5.848], [11.873, 10.764, 13.771], [1.123, 13.376, 12.341], [8.287, 7.398, 2.877], [3.383, 9.83, 13.013], [3.95, 1.882, 0.617], [11.726, 7.29, 11.369], [3.115, 10.89, 6.832], [7.915, 6.891, 13.297], [5.217, 13.196, 3.403], [12.652, 3.606, 10.283], [8.964, 3.096, 1.061], [12.121, 0.562, 1.632], [13.242, 10.808, 3.725], [3.552, 7.111, 7.219], [0.689, 3.524, 13.739], [5.217, 5.286, 1.734], [13.929, 10.553, 10.085], [7.579, 11.442, 12.424], [0.367, 0.342, 8.664], [4.991, 8.673, 10.364], [13.941, 8.022, 7.025], [6.93, 1.556, 12.451], [4.278, 13.007, 10.294], [6.014, 9.992, 4.547], [1.524, 6.696, 1.279], [11.082, 0.088, 11.622], [1.572, 6.193, 10.706]]}}, "run_times": ["melt and quench on a learned NEP in LAMMPS, and an anneal on PET-MAD-S 1.6, 6 runs (96 to 104 atoms): 1,463 to 1,993 s each on 4 vCPUs (AMD EPYC).", "r²SCAN+rVV10 relaxation in VASP, 6 runs (96 to 104 atoms): 450 to 1,247 s each on 16 vCPUs (AMD EPYC, Intel Xeon).", "r²SCAN response to a field in VASP, with no result: 97 s on 16 vCPUs (AMD EPYC).", "r²SCAN+rVV10 elastic constants in VASP, 6 runs (96 to 104 atoms): 597 to 1,103 s each on 16 vCPUs (AMD EPYC, Intel Xeon).", "HSE06 levels in VASP, 4 runs (96 to 104 atoms): 101 to 266 s each on 16 vCPUs (AMD EPYC).", "r²SCAN optical spectrum in VASP, 4 runs (96 to 104 atoms): 439 to 712 s each on 16 vCPUs (AMD EPYC).", "r²SCAN response to a field in VASP, 3 runs (96 to 104 atoms): 2,242 to 5,385 s each on 16 vCPUs (AMD EPYC).", "r²SCAN+rVV10 force constants in VASP, 3 runs (96 to 104 atoms): 390 to 596 s each on 16 vCPUs (AMD EPYC, Intel Xeon)."]}